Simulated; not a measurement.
{"formula": "RbUO3Cl", "space_group": "P2_1/m", "property": "lattice thermal conductivity", "of": {"temperature_K": 300}, "method": {"name": "the phonons' Boltzmann equation with three-phonon, four-phonon and isotope scattering, and wave-like tunnelling between branches, on forces from r²SCAN", "program": "The DFT code, phono3py 4.13 and FourPhonon 1.3, with our own scripts for the force constants", "known_error": "In our test of r²SCAN near 300 K on 7 crystals with such strongly damped phonons, it was typically a factor of 1.4 from the measured value, and mostly too low."}, "notes": ["The conductivity is a mean over directions, for the perfect lattice as it is at 0 K, whether or not that survives to this temperature.", "The force constants were fitted to the forces in 118 randomly displaced supercells, with Born charges found by perturbation theory with r²SCAN.", "The strongest bonds set the cubic forces' share, which says little of a loosely held atom.", "The carriers' medians are weighted by the heat that each mode carries, and that of the free path needn't be the product of the other two. These medians follow whichever modes still carry the heat, so more scattering can raise them.", "The carriers' speed along a direction is only its part that way, and the figures that name no direction are of the mean.", "Branches are counted from the lowest at each wavevector.", "The phonons' mesh has 735 wavevectors, and a listed mode's share of the heat is that of all its equivalent wavevectors together. The modes nearest Γ also stand for the longer waves that the mesh misses, so their shares, and those of the lowest frequencies, depend on the mesh. The four-phonon rates are sampled at random, so the lifetime and share of a mode that is scattered mostly that way can be far off.", "Tunnelling between branches is in the conductivity, and is left out of the shares of the heat and of the medians.", "Wavevectors q are in the reciprocal axes of the conventional cell.", "The vibrations are calculated without spin–orbit coupling, which can shift them with such heavy atoms.", "The remaining notes are on the crystal's structure and ground state.", "Where empty 5f levels set the gap, that in r²SCAN can be far narrower than a hybrid functional's, and we haven't tested it against measurement.", "With spin–orbit coupling a gap in r²SCAN is usually too narrow, so it needn't be nearer the real one than the gap without."], "caution": "Some of these results are doubtful; see the notes after them.", "structure": {"cell": {"a": 7.4, "b": 4.121, "c": 8.642, "beta": 104.7}, "sites": [["Rb", "2e", 0.1429, 0.25, 0.249], ["U", "2e", 0.3813, 0.25, 0.8252], ["O", "2e", 0.1594, 0.25, 0.8821], ["O", "2e", 0.5517, 0.25, 0.0845], ["O", "2e", 0.5918, 0.25, 0.7542], ["Cl", "2e", 0.78, 0.25, 0.4196]], "relaxed_in": "r²SCAN", "starting_structure": "a measured one from the Crystallography Open Database"}, "values": {"conductivity_W_per_m_K": 1.0, "conductivity_by_axis_W_per_m_K": {"a": 0.62, "b": 2.1, "c": 0.37}, "principal_conductivities_W_per_m_K": [0.37, 0.62, 2.1], "isotopically_pure_conductivity_W_per_m_K": 1.0, "conductivity_in_100_nm_grains_W_per_m_K": 0.95, "conductivity_by_axis_within_one_100_nm_grain_W_per_m_K": {"a": 0.54, "b": 2.0, "c": 0.33}, "frequency_below_which_heat_is_carried_in_100_nm_grains_cm-1": {"50%": 72, "90%": 503}, "percent_of_heat_by_the_lowest_three_branches_in_100_nm_grains": 40, "lattice_thermal_diffusivity_mm2_per_s": 0.63, "isochoric_heat_capacity_MJ_per_m3_K": 1.65, "heat_carriers": {"median_free_path_nm": 2.9, "median_speed_km_per_s": 1.8, "median_lifetime_ps": 1.8, "percent_of_heat_capacity_that_carries_half_the_heat": 4.5}, "heat_carriers_along_the_best_direction": {"median_speed_km_per_s": 1.8, "median_lifetime_ps": 1.4, "percent_of_heat_capacity_that_carries_half_the_heat": 3.5}, "heat_carriers_along_the_worst_direction": {"median_speed_km_per_s": 0.98, "median_lifetime_ps": 6.2, "percent_of_heat_capacity_that_carries_half_the_heat": 0.37}, "frequency_below_which_heat_is_carried_cm-1": {"50%": 58, "90%": 496}, "percent_of_heat_by_frequency_cm-1": {"0 to 100": 62, "100 to 200": 8, "200 to 300": 6, "300 to 400": 4, "400 to 500": 11, "500 to 600": 6, "over 600": 3}, "percent_of_heat_by_branch": {"1": 13, "2": 16, "3": 17, "4": 3, "5": 3, "6": 3, "7 to 36": 45}, "modes_that_carry_the_most_heat": [{"branch": 3, "at": "q = (0, 1/15, 0)", "equivalent_wavevectors": 2, "frequency_cm-1": 24, "speed_km_per_s": 4.3, "lifetime_ps": 18, "percent_of_heat": 2.8}, {"branch": 3, "at": "q = (0, 1/15, 1/7)", "equivalent_wavevectors": 4, "frequency_cm-1": 26, "speed_km_per_s": 3.8, "lifetime_ps": 10, "percent_of_heat": 2.3}, {"branch": 3, "at": "q = (1/7, 0, 0)", "equivalent_wavevectors": 2, "frequency_cm-1": 19, "speed_km_per_s": 2.8, "lifetime_ps": 18, "percent_of_heat": 1.6}, {"branch": 2, "at": "q = (1/7, 1/15, 0)", "equivalent_wavevectors": 4, "frequency_cm-1": 17, "speed_km_per_s": 1.9, "lifetime_ps": 21, "percent_of_heat": 1.3}, {"branch": 3, "at": "q = (1/7, 1/15, −1/7)", "equivalent_wavevectors": 4, "frequency_cm-1": 31, "speed_km_per_s": 3.5, "lifetime_ps": 5.8, "percent_of_heat": 1.2}, {"branch": 3, "at": "q = (1/7, 1/15, 0)", "equivalent_wavevectors": 4, "frequency_cm-1": 31, "speed_km_per_s": 3.7, "lifetime_ps": 4.9, "percent_of_heat": 1.1}, {"branch": 1, "at": "q = (0, 1/15, 0)", "equivalent_wavevectors": 2, "frequency_cm-1": 8, "speed_km_per_s": 1.7, "lifetime_ps": 44, "percent_of_heat": 1.1}, {"branch": 2, "at": "q = (1/7, 1/15, −1/7)", "equivalent_wavevectors": 4, "frequency_cm-1": 19, "speed_km_per_s": 1.9, "lifetime_ps": 18, "percent_of_heat": 1.1}], "heat_capacity_weighted_anharmonic_linewidth_percent_of_frequency": 5.3, "cubic_forces_at_classical_thermal_displacements_percent_of_harmonic": 16, "four_phonon_percent_of_heat_carrying_phonons_scattering": 22, "tunnelling_percent_of_conductivity": 16}, "ground_state": {"method": "r²SCAN", "program": "dft", "energy_above_hull_meV_per_atom": 0, "magnetic_order": "none"}, "notes_on_the_results": {"notes": ["The direction of the lowest principal value lies 5° from the normal to a and b.", "The conductivity would be 32% higher without four-phonon scattering, and 2% lower in the relaxation-time approximation.", "Our own correction for the longest sound waves, which phono3py's mesh samples poorly, gives 7% of the conductivity.", "The grains' walls are taken to scatter every phonon. The conductivity in grains includes 0.17 W/(m K) of tunnelling, which was calculated again with the walls' scattering added to the modes' widths. The values by axis within one grain include tunnelling.", "Tunnelling isn't calculated again for the mean values without four-phonon scattering and with one isotope of each element, but is held at 0.17 W/(m K).", "By the fitted force constants, the lowest optical mode at Γ is 38 cm⁻¹, moving the atoms mostly along a, with 44% of its kinetic energy on U, 31% on Rb, 12% on Cl and 12% on O; and the lowest mode of the waves that double the cell, at q = (0, 0, 1/2), is 21 cm⁻¹, moving the atoms mostly along a, with 63% of its kinetic energy on U, 21% on Rb and 14% on O. Under 40 cm⁻¹ the fit can be off by tens of cm⁻¹, and can hide a weak instability. A mode can be low because its atoms are heavy, so these shares needn't show which atom is held most loosely.", "At 300 K its phonons are strongly damped. Heat then also shifts their frequencies, which is left out, and can change the value by a third or more.", "A separate calculation of its harmonic spectrum, by frozen waves, found no imaginary mode at its own wavevectors."]}, "run_times": {"this_property": ["Drawing of randomly displaced supercells: 2 s on 4 vCPUs (AMD EPYC).", "r²SCAN single point, 62 runs: from 7 s (60 atoms, 4 k-points) to 23 s (60 atoms, 2×2×2 k-mesh) on 16 vCPUs (AMD EPYC), summing to 13 min.", "r²SCAN single point, 60 runs: from 16 s (36 atoms, 4 k-points) to 65 s (60 atoms, 3 k-points) on 4 vCPUs, summing to 32 min.", "r²SCAN DFPT permittivity and Born charges with their ground state (12 atoms, 72 k-points, 96-point k-mesh for the field's response in a reduced basis, 240-point k-mesh for the sum of the electric susceptibility): 2.4 min on 16 vCPUs (AMD EPYC).", "phono3py and FourPhonon, phonon Boltzmann transport with three-phonon scattering and randomly sampled four-phonon processes, after a fit of force constants to given forces (12 atoms, 735 three-phonon q-points): 6.0 min on 16 vCPUs (AMD EPYC).", "Together these used 7.8 vCPU-hours."]}}